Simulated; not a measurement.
{"material": "amorphous SiO₂/largely crystalline HfO₂ with an oxide layer of 75% Nb and 25% Ca", "family": "dipole layers between amorphous silica and largely crystalline hafnia", "design": {"dopant": "Ca", "codopant": "Nb", "share": 75}, "added_cations_1e14_per_cm2": {"Ca": 1.81, "Nb": 5.44}, "method": "Learned potentials made this structure. NEP89 quenched the two films, and PET-MAD relaxed them, and then, with every mass set to 25 u, melted the middle of the stack at 5000 K, held it at 3200 K for 4.5 ps, cooled it to 1400 K in 9 ps and then to 100 K, and relaxed it. r²SCAN at 500 eV (PAW, Γ point, dipole correction) then relaxed it for up to 12 steps, towards 0.12 eV/Å. Atoms tagged 0 stayed where the potentials put them, and those tagged 2 moved as one body. The undoped stacks' and crystalline oxides' values were calculated beforehand in the DFT code, with the same PAW files. A threshold shift is the vacuum step of a blank, which is the same stack with a layer of HfO₂, less this stack's.", "check_against_measurements": "This method missed its check: for six elements, differences between mean shifts were 0.32 V off, where 0.25 was allowed and predicting no change gives 0.44. That supports a large change's direction, and not its size. The other quantities are unchecked. No measured shift was compared for Ca. No measured shift was compared for Nb.", "limits": "There is no silicon channel, gate metal or fixed charge, and the layer was put at the interface by hand. The potentials have no explicit long-range electrostatics. PET-MAD's energies favour large dipoles more than r²SCAN's do, so it probably exaggerates differences between layers. The slab's free faces can set its gap. The melt's height is fixed by an assumed volume for each oxide, which the added thickness mostly repeats.", "note": "This is one small glass. Its step scatters from glass to glass by 0.6 to 1.2 V, depending on the layer, so only the mean of many is a prediction. A state's shares are as the DFT code divides it among the atoms, and another division would give other shares.", "zero_of_the_shifts": "The blank only adds HfO₂ to HfO₂, which should shift nothing, yet its vacuum step lies 0.26 ± 0.05 V from that of the stack with no layer, for an unknown cause. So the zero of these shifts is unsure by about that much, and those from the blank were mostly more negative than the measured ones.", "threshold_shift_of_all_cells_V": {"mean": -0.289, "standard_error": 0.073, "cells": 126, "mean_from_the_stack_with_no_layer": -0.029}, "r2SCAN": {"vacuum_step_hafnia_less_silica_eV": -1.261, "slab_gap_eV": 3.414, "highest_filled_state_shares": {"Si": 0.0, "O": 0.95, "Hf": 0.03, "Nb": 0.01, "Ca": 0.0}, "lowest_empty_state_shares": {"Si": 0.0, "O": 0.31, "Hf": 0.02, "Nb": 0.66, "Ca": 0.01}, "threshold_shift_V": -0.339, "largest_force_left_eV_per_angstrom": 0.085, "dopants": {"Ca": {"effective_coordination_number": 5.22, "oxygen_bond_angstrom": 2.424, "share_of_its_oxygens_on_Si": 0.0, "share_of_its_oxygens_on_Hf": 0.5}, "Nb": {"effective_coordination_number": 4.62, "oxygen_bond_angstrom": 1.928, "share_of_its_oxygens_on_Si": 0.17, "share_of_its_oxygens_on_Hf": 0.42}}, "Si_O_Si_bridges": 46, "oxygens_on_one_Si": 4, "O_O_bonds": 0}, "structure_from_the_learned_potentials": {"cell_angstrom": [10.5, 10.5, 29.0], "elements": "Si Si Si Si O Si O O O O O O O O Si O Si O O O O Si Si O Si O Si Si O Si O Si O O Si O O Si Si O Si O O O Si O Si O O O O O O O O Si O O O Si O O O O O O Si O O O Si O O O O Hf Hf Hf O O Hf O Hf O Hf O O Hf O O Hf Hf O O Hf Hf O O Hf Hf O O O O Hf O O Hf O Hf O O Hf O O O O O O O Hf O O O O Hf Hf O O O O O Hf Hf O O O O O O O O Hf Hf O O O Nb O Ca O O O O O O O O Nb Nb O Nb O O Ca Nb O Nb O", "tags": "1011010101001010100110011001000000101001000111001101111100101101010111101222222221111221111221211111112211122121212122121112112122111222121222221111111111111111111111111", "positions_angstrom": [[5.288, 9.866, 11.467], [0.029, 0.477, 6.003], [3.964, 1.861, 11.44], [1.384, 1.169, 9.7], [0.359, 4.674, 5.364], [9.304, 2.59, 10.825], [9.82, 3.483, 7.386], [8.642, 1.228, 11.445], [0.684, 6.24, 7.574], [6.876, 9.651, 11.676], [0.181, 1.954, 5.352], [3.672, 9.9, 7.655], [10.214, 7.621, 9.796], [10.15, 7.222, 5.375], [4.445, 3.892, 9.297], [7.643, 7.976, 5.453], [10.301, 6.225, 8.933], [6.54, 6.491, 7.251], [8.519, 3.264, 5.083], [5.063, 10.233, 9.888], [1.386, 8.204, 11.869], [5.299, 6.483, 8.263], [2.772, 0.63, 7.054], [3.654, 2.806, 12.729], [8.329, 10.152, 11.126], [7.267, 3.893, 7.305], [9.726, 9.904, 8.524], [2.081, 5.213, 10.663], [4.418, 3.445, 7.754], [9.18, 8.419, 5.879], [9.658, 9.838, 5.204], [4.358, 3.107, 6.184], [4.987, 6.878, 5.172], [2.139, 1.494, 8.282], [9.147, 5.162, 12.765], [1.559, 10.446, 6.212], [4.214, 8.667, 11.881], [0.732, 6.16, 5.944], [6.57, 6.749, 5.662], [5.168, 7.943, 8.904], [3.713, 6.039, 5.835], [9.44, 8.628, 7.498], [3.912, 6.239, 7.439], [4.858, 2.703, 10.342], [4.188, 9.224, 8.99], [2.996, 6.547, 10.705], [8.556, 4.02, 8.26], [9.779, 0.637, 7.448], [4.84, 0.728, 12.197], [9.798, 6.517, 12.129], [2.232, 6.563, 5.442], [0.29, 2.249, 10.235], [5.371, 5.249, 9.341], [9.426, 9.158, 11.809], [8.387, 3.135, 9.592], [10.33, 7.874, 11.43], [7.074, 5.351, 5.012], [8.817, 5.601, 8.583], [9.368, 3.796, 11.907], [9.993, 3.36, 5.775], [0.629, 5.282, 9.973], [2.592, 1.211, 10.817], [3.708, 4.437, 5.487], [0.549, 10.259, 9.458], [3.584, 1.677, 6.095], [4.998, 6.568, 15.971], [7.146, 3.866, 5.681], [2.922, 4.165, 9.787], [2.804, 8.879, 9.744], [8.441, 9.972, 9.509], [2.847, 8.091, 11.149], [5.812, 2.971, 5.45], [7.551, 5.455, 12.967], [0.654, 6.632, 23.935], [7.657, 6.631, 23.928], [4.157, 0.012, 22.457], [5.906, 2.677, 23.558], [7.656, 0.014, 22.459], [5.906, 4.148, 22.165], [9.408, 6.676, 21.972], [9.405, 2.676, 23.564], [8.03, 3.752, 16.606], [4.058, 9.521, 18.554], [7.552, 2.876, 20.038], [0.729, 9.614, 18.631], [5.907, 6.675, 21.972], [9.407, 4.148, 22.174], [4.169, 4.292, 18.748], [2.296, 8.273, 18.158], [4.12, 5.521, 20.347], [7.48, 9.544, 18.427], [7.657, 5.262, 22.455], [7.652, 3.824, 23.985], [0.647, 5.564, 20.25], [0.657, 5.264, 22.46], [7.651, 4.327, 18.632], [5.768, 8.172, 18.155], [7.553, 8.084, 19.967], [0.736, 4.237, 18.709], [2.456, 1.658, 19.863], [4.25, 2.794, 20.067], [7.383, 1.51, 15.588], [2.403, 1.428, 21.975], [2.405, 9.4, 22.174], [9.394, 1.582, 19.78], [0.726, 2.758, 20.121], [0.636, 0.232, 20.324], [0.654, 0.014, 22.461], [5.908, 1.425, 21.975], [5.876, 6.929, 19.866], [2.402, 6.679, 21.977], [9.463, 3.172, 18.464], [4.156, 5.263, 22.456], [7.719, 5.595, 20.3], [4.158, 6.629, 23.93], [4.103, 8.056, 20.034], [9.405, 9.399, 22.169], [4.157, 3.822, 23.983], [4.103, 0.264, 20.34], [5.907, 9.397, 22.168], [5.978, 1.578, 19.838], [7.668, 0.254, 20.35], [0.456, 4.312, 16.673], [0.656, 1.382, 23.935], [9.281, 5.772, 18.206], [9.351, 7.087, 19.827], [2.406, 2.676, 23.561], [8.052, 1.03, 18.121], [7.655, 9.073, 23.985], [0.653, 9.074, 23.986], [0.659, 8.075, 20.099], [2.528, 5.598, 18.319], [2.359, 6.969, 19.865], [2.405, 7.927, 23.562], [4.157, 9.071, 23.984], [0.656, 3.825, 23.988], [4.178, 9.306, 16.38], [7.656, 1.382, 23.934], [7.327, 9.204, 16.456], [4.155, 1.38, 23.93], [2.406, 4.149, 22.172], [9.406, 1.428, 21.978], [5.906, 7.925, 23.558], [9.405, 7.926, 23.558], [4.323, 1.953, 15.846], [2.488, 0.336, 18.322], [0.3, 6.995, 15.983], [6.361, 6.014, 14.364], [5.728, 4.121, 14.86], [1.996, 2.451, 16.067], [2.726, 4.571, 15.125], [7.781, 6.197, 15.606], [1.935, 4.846, 12.247], [9.406, 8.73, 18.412], [4.63, 5.826, 13.183], [2.469, 3.097, 18.256], [10.399, 0.87, 17.956], [10.342, 1.807, 15.484], [5.951, 2.66, 16.018], [9.01, 1.993, 16.655], [5.805, 3.04, 17.982], [9.685, 5.613, 16.033], [5.885, 5.458, 18.469], [9.795, 4.963, 14.234], [2.597, 6.725, 16.322], [3.392, 4.525, 13.446], [5.693, 0.221, 18.385], [5.71, 8.358, 16.022], [6.177, 7.909, 14.191]]}, "structure_after_r2SCAN": {"cell_angstrom": [10.5, 10.5, 29.0], "elements": "Si Si Si Si O Si O O O O O O O O Si O Si O O O O Si Si O Si O Si Si O Si O Si O O Si O O Si Si O Si O O O Si O Si O O O O O O O O Si O O O Si O O O O O O Si O O O Si O O O O Hf Hf Hf O O Hf O Hf O Hf O O Hf O O Hf Hf O O Hf Hf O O Hf Hf O O O O Hf O O Hf O Hf O O Hf O O O O O O O Hf O O O O Hf Hf O O O O O Hf Hf O O O O O O O O Hf Hf O O O Nb O Ca O O O O O O O O Nb Nb O Nb O O Ca Nb O Nb O", "tags": "1011010101001010100110011001000000101001000111001101111100101101010111101222222221111221111221211111112211122121212122121112112122111222121222221111111111111111111111111", "positions_angstrom": [[5.271, 9.859, 11.455], [0.029, 0.477, 6.003], [3.939, 1.848, 11.435], [1.376, 1.163, 9.694], [0.359, 4.674, 5.364], [9.277, 2.574, 10.796], [9.82, 3.483, 7.386], [8.63, 1.218, 11.444], [0.684, 6.24, 7.574], [6.863, 9.644, 11.65], [0.181, 1.954, 5.352], [3.672, 9.9, 7.655], [10.219, 7.606, 9.792], [10.15, 7.222, 5.375], [4.434, 3.886, 9.298], [7.643, 7.976, 5.453], [10.313, 6.204, 8.94], [6.54, 6.491, 7.251], [8.519, 3.264, 5.083], [5.042, 10.232, 9.882], [1.371, 8.186, 11.874], [5.299, 6.483, 8.263], [2.772, 0.63, 7.054], [3.579, 2.764, 12.723], [8.319, 10.145, 11.12], [7.267, 3.893, 7.305], [9.726, 9.904, 8.524], [2.078, 5.179, 10.688], [4.418, 3.445, 7.754], [9.18, 8.419, 5.879], [9.658, 9.838, 5.204], [4.358, 3.107, 6.184], [4.987, 6.878, 5.172], [2.139, 1.494, 8.282], [9.002, 5.177, 12.67], [1.559, 10.446, 6.212], [4.181, 8.671, 11.856], [0.732, 6.16, 5.944], [6.57, 6.749, 5.662], [5.17, 7.943, 8.905], [3.713, 6.039, 5.835], [9.44, 8.628, 7.498], [3.912, 6.239, 7.439], [4.842, 2.692, 10.344], [4.177, 9.214, 8.987], [2.961, 6.534, 10.674], [8.556, 4.02, 8.26], [9.779, 0.637, 7.448], [4.827, 0.717, 12.191], [9.767, 6.513, 12.13], [2.232, 6.563, 5.442], [0.275, 2.235, 10.236], [5.364, 5.245, 9.344], [9.415, 9.147, 11.797], [8.366, 3.086, 9.551], [10.317, 7.86, 11.423], [7.074, 5.351, 5.012], [8.817, 5.601, 8.583], [9.282, 3.82, 11.828], [9.993, 3.36, 5.775], [0.623, 5.258, 9.986], [2.579, 1.176, 10.808], [3.708, 4.437, 5.487], [0.547, 10.25, 9.455], [3.584, 1.677, 6.095], [4.82, 6.602, 15.802], [7.146, 3.866, 5.681], [2.909, 4.152, 9.775], [2.788, 8.857, 9.724], [8.439, 9.973, 9.504], [2.825, 8.069, 11.128], [5.812, 2.971, 5.45], [7.401, 5.542, 12.781], [0.282, 6.711, 23.782], [7.285, 6.71, 23.775], [3.784, 0.092, 22.304], [5.534, 2.756, 23.405], [7.284, 0.093, 22.306], [5.534, 4.227, 22.012], [9.036, 6.755, 21.819], [9.033, 2.756, 23.411], [7.67, 3.89, 16.515], [3.736, 9.582, 18.388], [7.133, 2.926, 19.934], [0.404, 9.693, 18.475], [5.535, 6.754, 21.819], [9.035, 4.227, 22.021], [3.802, 4.36, 18.603], [1.952, 8.345, 18.012], [3.726, 5.594, 20.189], [7.162, 9.644, 18.254], [7.285, 5.341, 22.302], [7.28, 3.904, 23.832], [0.286, 5.65, 20.094], [0.284, 5.343, 22.307], [7.258, 4.382, 18.538], [5.441, 8.257, 17.996], [7.224, 8.165, 19.789], [0.374, 4.268, 18.59], [2.092, 1.721, 19.702], [3.868, 2.872, 19.928], [7.173, 1.658, 15.473], [2.031, 1.507, 21.822], [2.033, 9.48, 22.021], [9.021, 1.655, 19.662], [0.4, 2.853, 20.014], [0.278, 0.31, 20.16], [0.282, 0.094, 22.308], [5.536, 1.504, 21.822], [5.534, 7.018, 19.712], [2.03, 6.758, 21.824], [9.051, 3.298, 18.492], [3.784, 5.342, 22.303], [7.353, 5.682, 20.154], [3.786, 6.708, 23.777], [3.754, 8.128, 19.867], [9.033, 9.478, 22.016], [3.785, 3.901, 23.83], [3.743, 0.329, 20.17], [5.535, 9.476, 22.015], [5.579, 1.653, 19.7], [7.3, 0.336, 20.176], [-0.12, 3.977, 16.563], [0.283, 1.461, 23.782], [8.948, 5.835, 18.074], [9.016, 7.166, 19.672], [2.034, 2.755, 23.408], [7.852, 1.076, 17.919], [7.282, 9.152, 23.832], [0.281, 9.153, 23.833], [0.319, 8.17, 19.942], [2.157, 5.655, 18.142], [2.006, 7.028, 19.703], [2.033, 8.006, 23.409], [3.785, 9.15, 23.831], [0.284, 3.904, 23.835], [3.826, 9.27, 16.198], [7.284, 1.461, 23.781], [7.006, 9.289, 16.288], [3.783, 1.459, 23.776], [2.034, 4.228, 22.018], [9.033, 1.507, 21.825], [5.534, 8.004, 23.405], [9.033, 8.005, 23.405], [4.126, 2.049, 15.712], [2.171, 0.404, 18.133], [0.057, 6.803, 15.956], [6.14, 6.12, 14.111], [5.432, 4.191, 14.6], [1.696, 2.352, 15.984], [2.522, 4.566, 15.118], [7.543, 6.279, 15.429], [1.973, 4.8, 12.263], [9.093, 8.846, 18.239], [4.408, 5.941, 13.085], [2.114, 3.152, 18.116], [10.201, 1.102, 17.825], [10.028, 1.671, 15.275], [5.754, 2.773, 15.886], [8.882, 2.146, 16.541], [5.477, 3.123, 17.865], [9.29, 5.548, 15.94], [5.5, 5.549, 18.34], [9.514, 4.883, 14.168], [2.335, 6.839, 16.159], [3.403, 4.456, 13.538], [5.367, 0.31, 18.22], [5.419, 8.404, 15.864], [5.958, 7.994, 14.015]]}, "run_times": ["melt and quench of 2 cells with the learned potential PET-MAD, 64 runs (169 atoms): 3,051 to 6,367 s each on 4 vCPUs (AMD EPYC).", "r²SCAN relaxation, 128 runs (169 atoms): 98 to 828 s each on 16 vCPUs (AMD EPYC, Intel Xeon).", "HSE06 single point, 3 runs (169 atoms): 492 to 898 s each on 16 vCPUs (AMD EPYC, Intel Xeon)."]}